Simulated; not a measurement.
{"series": "Ions by the loss of X from Ti(OMe)2X, in the gas", "what_changes": "the ligand X", "about": "These values are gathered from the members' own records, and the series may have further members that aren't given here. A pair of members is compared in the methods that have both. The methods disagree on it if two put it in opposite orders, each by more than any stated margin, and it's otherwise too close to tell if one is within that margin. Signs are counted likewise. A percentage is null where the mean size is within the margin. Agreement between methods doesn't show that they're right.", "quantities": [{"quantity": "the threshold at 0 K of dissociative attachment, with the electron on what is lost, in eV", "methods_and_checks": ["A threshold is the least energy that an electron has to bring for the parts at rest, with no barrier or resonance calculated, and a negative one means that the step gives out energy. Single points in PySCF, in a triple-zeta basis with diffuse functions (quadruple zeta for CCSD(T)), on ωB97X-D3(BJ) structures, with a shared spin–orbit shift and, unless the value is vertical, zero-point energy. A member may never have been made. Each ion has the lowest form that any start reached. Other isomers weren't searched for, and may lie lower. Thresholds of attachment aren't checked against measurements."], "members": [{"member": "e⁻ + TiCp(OMe)2 → Ti(OMe)2 + Cp⁻ (X = Cp)", "ωB97M-V": 2.24, "PBE0-D3(BJ)": 2.24, "r²SCAN-D4": 2.31, "B2GP-PLYP-D3(BJ)": 2.25}, {"member": "e⁻ + Ti(C5Me5)(OMe)2 → Ti(OMe)2 + C5Me5⁻ (X = C5Me5, pentamethylcyclopentadienyl)", "ωB97M-V": 2.63, "PBE0-D3(BJ)": 2.61, "r²SCAN-D4": 2.63, "B2GP-PLYP-D3(BJ)": 2.72}, {"member": "e⁻ + TiCl(OMe)2 → Ti(OMe)2 + Cl⁻ (X = Cl)", "ωB97M-V": 1.31, "PBE0-D3(BJ)": 1.35, "r²SCAN-D4": 1.45, "B2GP-PLYP-D3(BJ)": 1.39, "CCSD(T)": 1.48}, {"member": "e⁻ + Ti(OMe)3 → Ti(OMe)2 + OCH3⁻ (X = OMe, methoxo)", "ωB97M-V": 3.08, "PBE0-D3(BJ)": 3.07, "r²SCAN-D4": 3.17, "B2GP-PLYP-D3(BJ)": 3.15, "CCSD(T)": 3.29}], "agreement": {"margin": 0.05, "all methods": {"on_each_member's_sign": {"agree": 4, "disagree": 0}, "on_each_pair's_order": {"agree": 6, "disagree": 0}}, "PBE0-D3(BJ) against ωB97M-V": {"on_each_member's_sign": {"agree": 4, "disagree": 0}, "on_each_pair's_order": {"agree": 6, "disagree": 0}, "mean_difference": 0.0025, "mean_absolute_difference_as_percent_of_the_mean_size": 0.8, "mean_absolute_difference_in_changes_between_members_as_percent_of_their_mean_size": 3.3}, "r²SCAN-D4 against ωB97M-V": {"on_each_member's_sign": {"agree": 4, "disagree": 0}, "on_each_pair's_order": {"agree": 6, "disagree": 0}, "mean_difference": 0.075, "mean_absolute_difference_as_percent_of_the_mean_size": 3.2, "mean_absolute_difference_in_changes_between_members_as_percent_of_their_mean_size": 7.7}, "B2GP-PLYP-D3(BJ) against ωB97M-V": {"on_each_member's_sign": {"agree": 4, "disagree": 0}, "on_each_pair's_order": {"agree": 6, "disagree": 0}, "mean_difference": 0.0625, "mean_absolute_difference_as_percent_of_the_mean_size": 2.7, "mean_absolute_difference_in_changes_between_members_as_percent_of_their_mean_size": 4.4}, "CCSD(T) against ωB97M-V": {"on_each_member's_sign": {"agree": 2, "disagree": 0}, "on_each_pair's_order": {"agree": 1, "disagree": 0}, "mean_difference": 0.19, "mean_absolute_difference_as_percent_of_the_mean_size": 8.7, "mean_absolute_difference_in_changes_between_members_as_percent_of_their_mean_size": 2.3}}}, {"quantity": "the threshold at 0 K of dissociative ionisation, in eV", "methods_and_checks": ["A threshold is the least energy that an electron has to bring for the parts at rest, with no barrier or resonance calculated, and a negative one means that the step gives out energy. Single points in PySCF, in a triple-zeta basis with diffuse functions (quadruple zeta for CCSD(T)), on ωB97X-D3(BJ) structures, with a shared spin–orbit shift and, unless the value is vertical, zero-point energy. A member may never have been made. Each ion has the lowest form that any start reached. Other isomers weren't searched for, and may lie lower. The check that follows covers only the members that are marked as within it. On 16 measured thresholds of dissociative ionisation (of halomethanes, three hydrides and three carbonyls), ωB97M-V is off by a mean of 0.25 eV (2.1%), which passes the limit of 3% that was set beforehand, as do its trends."], "members": [{"member": "e⁻ + TiCp(OMe)2 → Ti(OMe)2⁺ + Cp + 2 e⁻ (X = Cp)", "ωB97M-V": 10.37, "PBE0-D3(BJ)": 10.35, "r²SCAN-D4": 10.33, "B2GP-PLYP-D3(BJ)": 10.42}, {"member": "e⁻ + Ti(C5Me5)(OMe)2 → Ti(OMe)2⁺ + C5Me5 + 2 e⁻ (X = C5Me5, pentamethylcyclopentadienyl)", "ωB97M-V": 10.24, "PBE0-D3(BJ)": 10.19, "r²SCAN-D4": 10.12, "B2GP-PLYP-D3(BJ)": 10.37}, {"member": "e⁻ + TiCl(OMe)2 → Ti(OMe)2⁺ + Cl + 2 e⁻ (X = Cl)", "ωB97M-V": 11.25, "PBE0-D3(BJ)": 11.25, "r²SCAN-D4": 11.36, "B2GP-PLYP-D3(BJ)": 11.23, "CCSD(T)": 11.37}, {"member": "e⁻ + Ti(OMe)3 → Ti(OMe)2⁺ + OCH3 + 2 e⁻ (X = OMe, methoxo)", "ωB97M-V": 10.89, "PBE0-D3(BJ)": 10.82, "r²SCAN-D4": 10.89, "B2GP-PLYP-D3(BJ)": 10.98, "CCSD(T)": 11.21}], "agreement": {"margin": 0.05, "all methods": {"on_each_member's_sign": {"agree": 4, "disagree": 0}, "on_each_pair's_order": {"agree": 5, "disagree": 0, "too_close_to_tell": 1}}, "PBE0-D3(BJ) against ωB97M-V": {"on_each_member's_sign": {"agree": 4, "disagree": 0}, "on_each_pair's_order": {"agree": 6, "disagree": 0}, "mean_difference": -0.035, "mean_absolute_difference_as_percent_of_the_mean_size": 0.3, "mean_absolute_difference_in_changes_between_members_as_percent_of_their_mean_size": 6.8}, "r²SCAN-D4 against ωB97M-V": {"on_each_member's_sign": {"agree": 4, "disagree": 0}, "on_each_pair's_order": {"agree": 6, "disagree": 0}, "mean_difference": -0.0125, "mean_absolute_difference_as_percent_of_the_mean_size": 0.6, "mean_absolute_difference_in_changes_between_members_as_percent_of_their_mean_size": 20.6}, "B2GP-PLYP-D3(BJ) against ωB97M-V": {"on_each_member's_sign": {"agree": 4, "disagree": 0}, "on_each_pair's_order": {"agree": 5, "disagree": 0, "too_close_to_tell": 1}, "mean_difference": 0.0625, "mean_absolute_difference_as_percent_of_the_mean_size": 0.7, "mean_absolute_difference_in_changes_between_members_as_percent_of_their_mean_size": 13.8}, "CCSD(T) against ωB97M-V": {"on_each_member's_sign": {"agree": 2, "disagree": 0}, "on_each_pair's_order": {"agree": 1, "disagree": 0}, "mean_difference": 0.22, "mean_absolute_difference_as_percent_of_the_mean_size": 2.0, "mean_absolute_difference_in_changes_between_members_as_percent_of_their_mean_size": 55.6}}}, {"quantity": "the threshold at 0 K of dissociative attachment, with the electron on what remains, in eV", "methods_and_checks": ["A threshold is the least energy that an electron has to bring for the parts at rest, with no barrier or resonance calculated, and a negative one means that the step gives out energy. Single points in PySCF, in a triple-zeta basis with diffuse functions (quadruple zeta for CCSD(T)), on ωB97X-D3(BJ) structures, with a shared spin–orbit shift and, unless the value is vertical, zero-point energy. A member may never have been made. Each ion has the lowest form that any start reached. Other isomers weren't searched for, and may lie lower. Thresholds of attachment aren't checked against measurements."], "members": [{"member": "e⁻ + TiCp(OMe)2 → Ti(OMe)2⁻ + Cp (X = Cp)", "note": "In the reference determinant of B2GP-PLYP-D3(BJ), Ti(OMe)2⁻ is a mixture of spins (⟨S²⟩ is 1.08, against 0.75 for a pure doublet), which makes B2GP-PLYP-D3(BJ) less sure.", "ωB97M-V": 3.44, "PBE0-D3(BJ)": 3.58, "r²SCAN-D4": 3.65, "B2GP-PLYP-D3(BJ)": 3.7}, {"member": "e⁻ + Ti(C5Me5)(OMe)2 → Ti(OMe)2⁻ + C5Me5 (X = C5Me5, pentamethylcyclopentadienyl)", "note": "In the reference determinant of B2GP-PLYP-D3(BJ), Ti(OMe)2⁻ is a mixture of spins (⟨S²⟩ is 1.08, against 0.75 for a pure doublet), which makes B2GP-PLYP-D3(BJ) less sure.", "ωB97M-V": 3.31, "PBE0-D3(BJ)": 3.42, "r²SCAN-D4": 3.45, "B2GP-PLYP-D3(BJ)": 3.64}, {"member": "e⁻ + TiCl(OMe)2 → Ti(OMe)2⁻ + Cl (X = Cl)", "note": "In the reference determinant of B2GP-PLYP-D3(BJ), Ti(OMe)2⁻ is a mixture of spins (⟨S²⟩ is 1.08, against 0.75 for a pure doublet), which makes B2GP-PLYP-D3(BJ) less sure.", "ωB97M-V": 4.32, "PBE0-D3(BJ)": 4.48, "r²SCAN-D4": 4.68, "B2GP-PLYP-D3(BJ)": 4.51, "CCSD(T)": 4.42}, {"member": "e⁻ + Ti(OMe)3 → Ti(OMe)2⁻ + OCH3 (X = OMe, methoxo)", "note": "In the reference determinant of B2GP-PLYP-D3(BJ), Ti(OMe)2⁻ is a mixture of spins (⟨S²⟩ is 1.08, against 0.75 for a pure doublet), which makes B2GP-PLYP-D3(BJ) less sure.", "ωB97M-V": 3.96, "PBE0-D3(BJ)": 4.05, "r²SCAN-D4": 4.21, "B2GP-PLYP-D3(BJ)": 4.25, "CCSD(T)": 4.26}], "agreement": {"margin": 0.05, "all methods": {"on_each_member's_sign": {"agree": 4, "disagree": 0}, "on_each_pair's_order": {"agree": 6, "disagree": 0}}, "PBE0-D3(BJ) against ωB97M-V": {"on_each_member's_sign": {"agree": 4, "disagree": 0}, "on_each_pair's_order": {"agree": 6, "disagree": 0}, "mean_difference": 0.125, "mean_absolute_difference_as_percent_of_the_mean_size": 3.3, "mean_absolute_difference_in_changes_between_members_as_percent_of_their_mean_size": 6.8}, "r²SCAN-D4 against ωB97M-V": {"on_each_member's_sign": {"agree": 4, "disagree": 0}, "on_each_pair's_order": {"agree": 6, "disagree": 0}, "mean_difference": 0.24, "mean_absolute_difference_as_percent_of_the_mean_size": 6.4, "mean_absolute_difference_in_changes_between_members_as_percent_of_their_mean_size": 19.7}, "B2GP-PLYP-D3(BJ) against ωB97M-V": {"on_each_member's_sign": {"agree": 4, "disagree": 0}, "on_each_pair's_order": {"agree": 6, "disagree": 0}, "mean_difference": 0.267, "mean_absolute_difference_as_percent_of_the_mean_size": 7.1, "mean_absolute_difference_in_changes_between_members_as_percent_of_their_mean_size": 12.7}, "CCSD(T) against ωB97M-V": {"on_each_member's_sign": {"agree": 2, "disagree": 0}, "on_each_pair's_order": {"agree": 1, "disagree": 0}, "mean_difference": 0.2, "mean_absolute_difference_as_percent_of_the_mean_size": 4.8, "mean_absolute_difference_in_changes_between_members_as_percent_of_their_mean_size": 55.6}}}]}